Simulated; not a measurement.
{"formula": "Ca4GeN4", "space_group": "P2_1/c", "property": "point defect", "of": {"defect": "Ca on Ge's site"}, "method": {"name": "r²SCAN supercell at one k-point, searched from several starting structures in PBEsol, corrected for its size, and set against HSE06's band edges", "program": "VASP 6.6.1, with our DFT code for the band edges and the permittivity, our DFT code for the search for higher spins, and pydefect 0.10.1 for the correction"}, "notes": ["Charges from +4 to −2 were calculated, in a supercell of 72 atoms whose images lie 11.0 Å apart. There, at one mean-value k-point, away from Γ, VASP relaxed 28 defect structures with PBEsol, and then, with r²SCAN, the best at each charge that the defect held. A relaxation stops, often at its first step in the second functional, once it is predicted to gain under 4 meV more in the first or 8 meV in the second, and that gain is counted. One that runs out of steps may have up to 50 meV left. The size correction (after Kumagai and Oba) uses a static permittivity of 13.9 to 17.0 by axis.", "The remaining notes are on the crystal's structure and ground state.", "The gap in r²SCAN is typically 20 to 30% too narrow, by our tests."], "caution": "Some of these results are doubtful; see the notes after them.", "values": {"host_band_gap_eV": 2.46, "stable_charges": null, "transition_levels": [{"charges": "+3/+2", "above_valence_band_eV": null, "below_conduction_band_eV": null}, {"charges": "+2/+1", "above_valence_band_eV": null, "below_conduction_band_eV": null}, {"charges": "+1/0", "above_valence_band_eV": null, "below_conduction_band_eV": null}, {"charges": "0/-1", "above_valence_band_eV": null, "below_conduction_band_eV": null}, {"charges": "-1/-2", "above_valence_band_eV": null, "below_conduction_band_eV": null}], "formation_energy_with_fermi_level_at_valence_band_top_eV": {"+3": null, "+2": null, "+1": null, "0": null, "-1": 4.7, "-2": 6.2}, "formation_energy_with_fermi_level_in_mid_gap_eV": null, "growth_for_these_energies": {"favours_the_defect": "most", "chemical_potentials_from_elements_at_0_K_eV": {"Ca": -0.9, "Ge": -1.2}, "in_equilibrium_with": ["N₂ gas at 1000 K and 1 bar", "solid Ca₇GeN₆ from the Materials Project"]}, "opposite_growth": {"chemical_potentials_from_elements_at_0_K_eV": {"Ca": -0.99, "Ge": -0.84}, "in_equilibrium_with": ["N₂ gas at 1000 K and 1 bar", "solid Ca₃GeN₃ from OQMD"], "adds_to_formation_energy_eV": 0.45}, "unpaired_electrons": {"+3": null, "+2": null, "+1": null, "0": 0, "-1": 1, "-2": 0}}, "structure": {"cell": {"a": 9.232, "b": 6.027, "c": 11.107, "beta": 116.35}, "sites": [["Ca", "4e", 0.0476, 0.0766, 0.3793], ["Ca", "4e", 0.155, 0.0837, 0.1547], ["Ca", "4e", 0.3533, 0.656, 0.2303], ["Ca", "4e", 0.4222, 0.2443, 0.4557], ["Ge", "4e", 0.2304, 0.6405, 0.4473], ["N", "4e", 0.0884, 0.7466, 0.5144], ["N", "4e", 0.1643, 0.0846, 0.8135], ["N", "4e", 0.3024, 0.612, 0.8839], ["N", "4e", 0.4036, 0.5188, 0.6096]], "relaxed_in": "r²SCAN", "starting_structure": "a measured one from the Crystallography Open Database"}, "ground_state": {"method": "r²SCAN", "program": "our DFT code", "energy_above_hull_meV_per_atom": 0, "magnetic_order": "none"}, "notes_on_the_results": {"notes": ["Aligned by the mean electrostatic potential, HSE06's valence-band top lies 0.52 eV below r²SCAN's, and its conduction-band bottom 0.10 eV above r²SCAN's, whose gap is 1.84 eV with the supercell's settings. Unless it is said below, a deep level stays put while those edges move, so its depth changes by that edge's shift.", "At a charge of −2, it has 4 N at 2.21 to 2.31 Å, where Ge had 4 N at 1.88 to 1.95 Å. At a charge of −1, with one unpaired electron and 76% of the atoms' spin on two N, it has 4 N at 2.15 to 2.32 Å, where Ge had 4 N at 1.88 to 1.95 Å. At a charge of +1, with one unpaired electron and 81% of the atoms' spin on two N, it has 4 N at 2.23 to 2.42 Å, where Ge had 4 N at 1.88 to 1.95 Å, and lies 0.6 Å off the site, and 2 N atoms have moved 1.3 to 1.6 Å off their sites, and two N have formed a bond of 1.34 Å. At a charge of +2, with two unpaired electrons and 79% of the atoms' spin on two N, it has 4 N at 2.21 to 2.46 Å, where Ge had 4 N at 1.88 to 1.95 Å, and lies 0.6 Å off the site, and 2 N atoms have moved 1.4 to 1.5 Å off their sites, and two N have formed a bond of 1.28 Å. At a charge of +3, with one unpaired electron and 73% of the atoms' spin on two N, it has 5 N at 2.20 to 2.66 Å, where Ge had 4 N at 1.88 to 1.95 Å, and lies 0.7 Å off the site, and 2 N atoms have moved 1.4 to 1.7 Å off their sites, and two N have formed a bond of 1.24 Å.", "Where a closed shell's last filled and first empty orbitals lay close in energy and were at least partly localised, our DFT code relaxed it in r²SCAN both without spin and as a triplet. For the charge of +4, where they lay 0.30 eV apart, the triplet lies 0.06 eV higher than the closed shell. So the spin at +4 is unsure in r²SCAN. For the charge of +2, where they lay 0.27 eV apart, the triplet was then relaxed in VASP too, and there it lies 0.48 eV lower than the closed shell, and so takes its place. No state with opposed spins and no net moment was sought.", "For the charge of +4 the higher spin is passed over only for how its spread carriers are counted. With the true, wider gap the defect might hold them otherwise than in r²SCAN, and that spin might then be the lower. So the energy at a charge of +4 turns on that, and isn't settled. That leaves the list of stable charges and the level (+3/+2) unsettled.", "This method gives each carrier all of its band edge's move from r²SCAN to HSE06, or none of it, though a carrier may really take a part. Carriers that several atoms near the defect share are given none, which may leave the calculated state too low at a charge of +4, +3 and −1. So the energy at a charge of +4 or +3 turns on that, and isn't settled. That leaves the list of stable charges and the levels (+3/+2), (+1/−1) and (−1/−2) unsettled.", "The closed shell at a charge of 0 came out unstable beside a stable open one, from whose structure it wasn't started. So a lower form or spin of it may have been missed, and its energy and levels aren't settled. That charge may be the lowest in mid-gap, so the energy there isn't settled.", "N₂ is taken as no richer than at 1000 K and 1 bar, and all else is at 0 K. The supercell's shape and volume were held, and the strain around this Ca reaches its images, so the formation energies may be too high or too low.", "By this method, the last hole at a charge of +3 is bound hardly more deeply, if at all, than one that traps itself in the perfect crystal, which gains 0.27 eV with its self-interaction avoided. So it may belong or pass to the host, and that charge may not be stable. Its structure at a charge of 0 isn't described here, and may differ by bonds that are broken or made. Each charge's spin was chosen at a k-point that splits degenerate levels, and in PBEsol unless another came close there or a triplet was run as above, so a higher one may be the true one. Only the nearest neighbours are listed, so longer bonds may be left out. HSE06 often makes so wide a gap too narrow, by a few tenths of an eV or, in the widest, by over 2 eV, so levels may lie further from one edge or both than is given, and one just inside the true gap may be missed. The edges' error also passes into the formation energies of charged states, and of those with a shallow or localised carrier.", "With two or more holes, this defect may have a lower structure than the search found, since the atoms around it can then bond or move in more ways than were tried. So the values that this is likeliest to change aren't given, and the others are for the structures that were found."], "on_the_method": {"known_error": "This sort of defect wasn't checked systematically, but donors' levels deeper than 0.1 eV were 0.4 eV from measured ones on average, and anion vacancies' 0.6 eV; formation energies were 0.5 eV off for Schottky and Frenkel pairs, nearly all in halides, and a like calculation of neutral oxygen vacancies was 0.8 eV off."}}, "run_times": {"this_property": ["Our DFT code, r²SCAN single point (36 atoms, 16 k-points): 25 s on 4 vCPUs (Intel Xeon 6975P-C).", "Our DFT code, HSE06 single point (36 atoms, 16 k-points): 2.5 min on 32 vCPUs (Intel Xeon).", "Our DFT code, r²SCAN single point with band energies (36 atoms, 50 k-points, bands at 4 k-points): 47 s on 4 vCPUs (Intel Xeon 6975P-C).", "Our DFT code, r²SCAN DFPT Γ-point phonons, permittivity and Born charges with their ground state (36 atoms, 36 k-points, further k-points of its own for the field's response): 10 s on one H100 GPU.", "pydefect, finite-size charge corrections, 34 runs: 2 to 4 s each on 4 vCPUs (AMD EPYC), summing to 90 s.", "Our DFT code, r²SCAN relaxation of a supercell's atoms, to compare its spins, 4 runs (72 atoms, 1 k-point): from 71 s (2 steps) to 4.6 min (spin-polarised, 5 steps) on 4 vCPUs (Intel Xeon), summing to 11 min.", "Its runs, timed or not, include those on the perfect crystal, and any on an element, but not those behind its hull of competing phases."]}}